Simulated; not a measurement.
{"formula": "C", "space_group": "Fd-3m", "property": "relaxed structure and ground state", "method": {"name": "r²SCANh", "program": "dft", "in_general": "The crystal is relaxed with density functional theory in a plane-wave PAW code, using r²SCANh, a hybrid of r²SCAN with a tenth of exact exchange, with spin. DFT starts from a learned potential's guess (PET-MAD or PET-OMat) where that lies near the starting structure, and from the starting structure too where the guess goes far. A few collinear magnetic orders are tried wherever a moment survives, and the relaxation keeps the starting symmetry unless such an order lowers it. All this is at 0 K, for perfectly ordered crystals, without zero-point energy, spin–orbit coupling, a Hubbard U or long-range dispersion forces. Here r²SCAN relaxes each crystal first and searches its magnetic orders. r²SCANh then relaxes it again on a coarser k-mesh, and its energy is corrected to the usual mesh by the change that r²SCAN shows between the two. That leaves an error of about 2 meV per atom in an insulator, and up to 20 in a metal. Where both functionals give a crystal no moments and a gap of over 0.15 eV, and r²SCAN shows that the coarser mesh displaces its structure, that is corrected in the same way."}, "structure": {"origin_choice": 2, "cell": {"a": 3.552}, "sites": [["C", "8a", 0.125, 0.125, 0.125]], "relaxed_in": "r²SCANh", "starting_structure": "a measured one from the Crystallography Open Database", "before_relaxation": {"space_group": "Fd-3m", "origin_choice": 2, "cell": {"a": 3.567}, "sites": [["C", "8a", 0.125, 0.125, 0.125]]}}, "values": {"volume_Å3_per_atom": 5.6, "density_g_per_cm3": 3.56, "formation_energy_eV_per_atom": 0.091, "band_gap_eV": 5.09, "least_direct_gap_eV": 6.69, "magnetic_order": "none"}, "measured": ["Measured at 293 K: a = 3.567 Å (Houben et al., Journal of Applied Crystallography, 2023; COD 2300702). The relaxed volume is 1.3% smaller."], "notes_on_the_results": {"notes": ["Relaxed C: space group Fd-3m, 2 atoms in the primitive cell, 5.60 Å³ per atom, 3.56 g/cm³", "Neighbours: C has 4 C at 1.54 Å.", "Formation energy: 0.091 eV per atom, from graphite (space group P6_3/mmc).", "Magnetism: no moments.", "r²SCAN had relaxed the crystal to 5.64 Å³ per atom.", "Band gap (r²SCANh): 5.09 eV, indirect, from Γ to a point near k = (0.72, 0, 0). The least direct gap is 6.69 eV, at Γ. On this structure r²SCAN's gap is 4.38 eV, and its least direct gap is 5.92 eV. Here k is in the reciprocal axes of the conventional cell."]}, "run_times": {"this_calculation": ["r²SCAN single point, 4 runs (2 atoms): from 1 s (9×9×9 k-mesh, spin-polarised) to 1 s (6×6×6 k-mesh) on 4 vCPUs (Intel Xeon), summing to 4 s.", "r²SCAN relaxation (2 atoms, 9×9×9 k-mesh, 4 steps): 1 s on 4 vCPUs (Intel Xeon).", "r²SCANh relaxation (2 atoms, 6×6×6 k-mesh, 4 steps): 2 s on 16 vCPUs (Intel Xeon).", "r²SCAN single point with band energies, 2 runs (2 atoms, 9×9×9 k-mesh): 1 s (bands at 146 k-points) and 1 s (bands at 8 k-points) on 4 vCPUs (Intel Xeon).", "r²SCANh single point with band energies (2 atoms, 432 k-points, bands at 2 k-points): 4 s on 16 vCPUs (Intel Xeon).", "Together these used 2.1 vCPU-minutes."]}}